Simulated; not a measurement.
{"series": "On the fivefold site of the (01-12) face of a trifluoride of corner-sharing octahedra, a metal atom takes 1 C₂H₅ in exchange for the surface's halide", "what_changes": "the compound", "about": "These values are gathered from the members' own records, and the series may have further members that aren't given here. A pair of members is compared in the methods that have both. The methods disagree on it if two put it in opposite orders, each by more than any stated margin, and it's otherwise too close to tell if one is within that margin. Signs are counted likewise. A percentage is null where the mean size is within the margin. Agreement between methods doesn't show that they're right.", "quantities": [{"quantity": "the energy to take up the last ligand from its acid, in eV", "methods_and_checks": ["A model of a step in thermal atomic layer etching. Materials and reagents are varied systematically, so this pair needn't be a known or workable etch. Each value is the energy of its equation's right side less the left, so a large positive one is a very unfavourable step. What isn't in square brackets is a gas. Each gas is the one written molecule, though some would condense or form dimers, as those of Al and Ga do strongly. Plane-wave PAW DFT, with no zero-point terms. Learned potentials proposed the structures, r²SCAN+rVV10 converged them, and any other method is a single point on those. RPBE has no dispersion term, so can put a state that dispersion binds, as it does a large adsorbed molecule, far too high. This sort missed our check against the temperatures at which chlorosilanes and TiCl₄ begin to etch fluoride powders, which tests only an order. Over 17 cases, the energy of an atom's whole removal from one flat face in r²SCAN+rVV10 put 28 of 38 like pairs (74%) in the measured order, where the mark was 75% and chance gives 50%. Those cases rest on seven slabs, and no other ligand or sort of surface was tested. With two or more ligands on the atom, one search alone can miss a far lower form. "], "members": [{"member": "AlF₃", "note": "[surface] + C₂H₆ → [Al with 1 C₂H₅] + HF. By a learned potential, the surface with 1 C₂H₅ on its Al atom and 1 F fewer is metastable by about 0.6 eV.", "r²SCAN+rVV10": 2.62, "HSE06-D3(BJ)": 2.54, "rev-vdW-DF2": 2.52, "RPBE": 2.93, "ωB97M-V": 2.56}, {"member": "GaF₃", "note": "[surface] + C₂H₆ → [Ga with 1 C₂H₅] + HF. By a learned potential, the surface with 1 C₂H₅ on its Ga atom and 1 F fewer is metastable by about 0.9 eV.", "r²SCAN+rVV10": 1.41, "HSE06-D3(BJ)": 1.38, "rev-vdW-DF2": 1.28, "RPBE": 1.79, "ωB97M-V": 1.37}], "agreement": {"margin": 0.03, "all methods but RPBE": {"on_each_member's_sign": {"agree": 2, "disagree": 0}, "on_each_pair's_order": {"agree": 1, "disagree": 0}}, "all methods": {"on_each_member's_sign": {"agree": 2, "disagree": 0}, "on_each_pair's_order": {"agree": 1, "disagree": 0}}, "HSE06-D3(BJ) against r²SCAN+rVV10": {"on_each_member's_sign": {"agree": 2, "disagree": 0}, "on_each_pair's_order": {"agree": 1, "disagree": 0}, "mean_difference": -0.055, "mean_absolute_difference_as_percent_of_the_mean_size": 2.7, "mean_absolute_difference_in_changes_between_members_as_percent_of_their_mean_size": 4.1}, "rev-vdW-DF2 against r²SCAN+rVV10": {"on_each_member's_sign": {"agree": 2, "disagree": 0}, "on_each_pair's_order": {"agree": 1, "disagree": 0}, "mean_difference": -0.115, "mean_absolute_difference_as_percent_of_the_mean_size": 5.7, "mean_absolute_difference_in_changes_between_members_as_percent_of_their_mean_size": 2.5}, "ωB97M-V against r²SCAN+rVV10": {"on_each_member's_sign": {"agree": 2, "disagree": 0}, "on_each_pair's_order": {"agree": 1, "disagree": 0}, "mean_difference": -0.05, "mean_absolute_difference_as_percent_of_the_mean_size": 2.5, "mean_absolute_difference_in_changes_between_members_as_percent_of_their_mean_size": 1.7}, "RPBE against r²SCAN+rVV10": {"on_each_member's_sign": {"agree": 2, "disagree": 0}, "on_each_pair's_order": {"agree": 1, "disagree": 0}, "mean_difference": 0.345, "mean_absolute_difference_as_percent_of_the_mean_size": 17.1, "mean_absolute_difference_in_changes_between_members_as_percent_of_their_mean_size": 5.8}}}, {"quantity": "the energy for the atom to leave with its ligands, in eV", "methods_and_checks": ["A model of a step in thermal atomic layer etching. Materials and reagents are varied systematically, so this pair needn't be a known or workable etch. Each value is the energy of its equation's right side less the left, so a large positive one is a very unfavourable step. What isn't in square brackets is a gas. Each gas is the one written molecule, though some would condense or form dimers, as those of Al and Ga do strongly. Plane-wave PAW DFT, with no zero-point terms. Learned potentials proposed the structures, r²SCAN+rVV10 converged them, and any other method is a single point on those. RPBE has no dispersion term, so can put a state that dispersion binds, as it does a large adsorbed molecule, far too high. This sort missed our check against the temperatures at which chlorosilanes and TiCl₄ begin to etch fluoride powders, which tests only an order. Over 17 cases, the energy of an atom's whole removal from one flat face in r²SCAN+rVV10 put 28 of 38 like pairs (74%) in the measured order, where the mark was 75% and chance gives 50%. Those cases rest on seven slabs, and no other ligand or sort of surface was tested. With two or more ligands on the atom, one search alone can miss a far lower form. "], "members": [{"member": "AlF₃", "note": "[Al with 1 C₂H₅] → [vacancy] + AlF₂(C₂H₅). By a learned potential, the surface with 1 C₂H₅ on its Al atom and 1 F fewer is metastable by about 0.6 eV. In r²SCAN+rVV10 the vacancy can heal by 0.7 eV.", "r²SCAN+rVV10": 4.94, "HSE06-D3(BJ)": 4.42, "rev-vdW-DF2": 3.99, "RPBE": 2.05, "ωB97M-V": 4.7}, {"member": "GaF₃", "note": "[Ga with 1 C₂H₅] → [vacancy] + GaF₂(C₂H₅). By a learned potential, the surface with 1 C₂H₅ on its Ga atom and 1 F fewer is metastable by about 0.9 eV. In r²SCAN+rVV10 the vacancy can heal by 1.1 eV.", "r²SCAN+rVV10": 3.94, "HSE06-D3(BJ)": 3.35, "rev-vdW-DF2": 2.94, "RPBE": 1.05, "ωB97M-V": 3.71}], "agreement": {"margin": 0.03, "all methods but RPBE": {"on_each_member's_sign": {"agree": 2, "disagree": 0}, "on_each_pair's_order": {"agree": 1, "disagree": 0}}, "all methods": {"on_each_member's_sign": {"agree": 2, "disagree": 0}, "on_each_pair's_order": {"agree": 1, "disagree": 0}}, "HSE06-D3(BJ) against r²SCAN+rVV10": {"on_each_member's_sign": {"agree": 2, "disagree": 0}, "on_each_pair's_order": {"agree": 1, "disagree": 0}, "mean_difference": -0.555, "mean_absolute_difference_as_percent_of_the_mean_size": 12.5, "mean_absolute_difference_in_changes_between_members_as_percent_of_their_mean_size": 7.0}, "rev-vdW-DF2 against r²SCAN+rVV10": {"on_each_member's_sign": {"agree": 2, "disagree": 0}, "on_each_pair's_order": {"agree": 1, "disagree": 0}, "mean_difference": -0.975, "mean_absolute_difference_as_percent_of_the_mean_size": 22.0, "mean_absolute_difference_in_changes_between_members_as_percent_of_their_mean_size": 5.0}, "ωB97M-V against r²SCAN+rVV10": {"on_each_member's_sign": {"agree": 2, "disagree": 0}, "on_each_pair's_order": {"agree": 1, "disagree": 0}, "mean_difference": -0.235, "mean_absolute_difference_as_percent_of_the_mean_size": 5.3, "mean_absolute_difference_in_changes_between_members_as_percent_of_their_mean_size": 1.0}, "RPBE against r²SCAN+rVV10": {"on_each_member's_sign": {"agree": 2, "disagree": 0}, "on_each_pair's_order": {"agree": 1, "disagree": 0}, "mean_difference": -2.89, "mean_absolute_difference_as_percent_of_the_mean_size": 65.1, "mean_absolute_difference_in_changes_between_members_as_percent_of_their_mean_size": 0.0}}}, {"quantity": "the energy of the whole removal from this site, in eV", "methods_and_checks": ["A model of a step in thermal atomic layer etching. Materials and reagents are varied systematically, so this pair needn't be a known or workable etch. Each value is the energy of its equation's right side less the left, so a large positive one is a very unfavourable step. What isn't in square brackets is a gas. Each gas is the one written molecule, though some would condense or form dimers, as those of Al and Ga do strongly. Plane-wave PAW DFT, with no zero-point terms. Learned potentials proposed the structures, r²SCAN+rVV10 converged them, and any other method is a single point on those. RPBE has no dispersion term, so can put a state that dispersion binds, as it does a large adsorbed molecule, far too high. This sort missed our check against the temperatures at which chlorosilanes and TiCl₄ begin to etch fluoride powders, which tests only an order. Over 17 cases, the energy of an atom's whole removal from one flat face in r²SCAN+rVV10 put 28 of 38 like pairs (74%) in the measured order, where the mark was 75% and chance gives 50%. Those cases rest on seven slabs, and no other ligand or sort of surface was tested. With two or more ligands on the atom, one search alone can miss a far lower form. "], "members": [{"member": "AlF₃", "note": "[surface] + C₂H₆ → [vacancy] + AlF₂(C₂H₅) + HF. In r²SCAN+rVV10 the vacancy can heal by 0.7 eV.", "r²SCAN+rVV10": 7.56, "HSE06-D3(BJ)": 6.96, "rev-vdW-DF2": 6.52, "RPBE": 4.98, "ωB97M-V": 7.26}, {"member": "GaF₃", "note": "[surface] + C₂H₆ → [vacancy] + GaF₂(C₂H₅) + HF. In r²SCAN+rVV10 the vacancy can heal by 1.1 eV.", "r²SCAN+rVV10": 5.35, "HSE06-D3(BJ)": 4.73, "rev-vdW-DF2": 4.23, "RPBE": 2.83, "ωB97M-V": 5.08}], "agreement": {"margin": 0.03, "all methods but RPBE": {"on_each_member's_sign": {"agree": 2, "disagree": 0}, "on_each_pair's_order": {"agree": 1, "disagree": 0}}, "all methods": {"on_each_member's_sign": {"agree": 2, "disagree": 0}, "on_each_pair's_order": {"agree": 1, "disagree": 0}}, "HSE06-D3(BJ) against r²SCAN+rVV10": {"on_each_member's_sign": {"agree": 2, "disagree": 0}, "on_each_pair's_order": {"agree": 1, "disagree": 0}, "mean_difference": -0.61, "mean_absolute_difference_as_percent_of_the_mean_size": 9.5, "mean_absolute_difference_in_changes_between_members_as_percent_of_their_mean_size": 0.9}, "rev-vdW-DF2 against r²SCAN+rVV10": {"on_each_member's_sign": {"agree": 2, "disagree": 0}, "on_each_pair's_order": {"agree": 1, "disagree": 0}, "mean_difference": -1.08, "mean_absolute_difference_as_percent_of_the_mean_size": 16.7, "mean_absolute_difference_in_changes_between_members_as_percent_of_their_mean_size": 3.6}, "ωB97M-V against r²SCAN+rVV10": {"on_each_member's_sign": {"agree": 2, "disagree": 0}, "on_each_pair's_order": {"agree": 1, "disagree": 0}, "mean_difference": -0.285, "mean_absolute_difference_as_percent_of_the_mean_size": 4.4, "mean_absolute_difference_in_changes_between_members_as_percent_of_their_mean_size": 1.4}, "RPBE against r²SCAN+rVV10": {"on_each_member's_sign": {"agree": 2, "disagree": 0}, "on_each_pair's_order": {"agree": 1, "disagree": 0}, "mean_difference": -2.55, "mean_absolute_difference_as_percent_of_the_mean_size": 39.5, "mean_absolute_difference_in_changes_between_members_as_percent_of_their_mean_size": 2.7}}}, {"quantity": "the energy of the whole removal from the bulk crystal, in eV", "methods_and_checks": ["A model of a step in thermal atomic layer etching. Materials and reagents are varied systematically, so this pair needn't be a known or workable etch. Each value is the energy of its equation's right side less the left, so a large positive one is a very unfavourable step. What isn't in square brackets is a gas. Each gas is the one written molecule, though some would condense or form dimers, as those of Al and Ga do strongly. Plane-wave PAW DFT, with no zero-point terms. Learned potentials proposed the structures, r²SCAN+rVV10 converged them, and any other method is a single point on those. RPBE has no dispersion term, so can put a state that dispersion binds, as it does a large adsorbed molecule, far too high. This sort missed our check against the temperatures at which chlorosilanes and TiCl₄ begin to etch fluoride powders, which tests only an order. Over 17 cases, the energy of an atom's whole removal from one flat face in r²SCAN+rVV10 put 28 of 38 like pairs (74%) in the measured order, where the mark was 75% and chance gives 50%. Those cases rest on seven slabs, and no other ligand or sort of surface was tested. With two or more ligands on the atom, one search alone can miss a far lower form. "], "members": [{"member": "AlF₃", "note": "[Al's share of the crystal] + C₂H₆ → AlF₂(C₂H₅) + HF.", "r²SCAN+rVV10": 5.3, "HSE06-D3(BJ)": 4.87, "rev-vdW-DF2": 4.59, "RPBE": 3.56, "ωB97M-V": 5.05}, {"member": "GaF₃", "note": "[Ga's share of the crystal] + C₂H₆ → GaF₂(C₂H₅) + HF.", "r²SCAN+rVV10": 3.52, "HSE06-D3(BJ)": 3.03, "rev-vdW-DF2": 2.71, "RPBE": 1.69, "ωB97M-V": 3.29}], "agreement": {"margin": 0.03, "all methods but RPBE": {"on_each_member's_sign": {"agree": 2, "disagree": 0}, "on_each_pair's_order": {"agree": 1, "disagree": 0}}, "all methods": {"on_each_member's_sign": {"agree": 2, "disagree": 0}, "on_each_pair's_order": {"agree": 1, "disagree": 0}}, "HSE06-D3(BJ) against r²SCAN+rVV10": {"on_each_member's_sign": {"agree": 2, "disagree": 0}, "on_each_pair's_order": {"agree": 1, "disagree": 0}, "mean_difference": -0.46, "mean_absolute_difference_as_percent_of_the_mean_size": 10.4, "mean_absolute_difference_in_changes_between_members_as_percent_of_their_mean_size": 3.4}, "rev-vdW-DF2 against r²SCAN+rVV10": {"on_each_member's_sign": {"agree": 2, "disagree": 0}, "on_each_pair's_order": {"agree": 1, "disagree": 0}, "mean_difference": -0.76, "mean_absolute_difference_as_percent_of_the_mean_size": 17.2, "mean_absolute_difference_in_changes_between_members_as_percent_of_their_mean_size": 5.6}, "ωB97M-V against r²SCAN+rVV10": {"on_each_member's_sign": {"agree": 2, "disagree": 0}, "on_each_pair's_order": {"agree": 1, "disagree": 0}, "mean_difference": -0.24, "mean_absolute_difference_as_percent_of_the_mean_size": 5.4, "mean_absolute_difference_in_changes_between_members_as_percent_of_their_mean_size": 1.1}, "RPBE against r²SCAN+rVV10": {"on_each_member's_sign": {"agree": 2, "disagree": 0}, "on_each_pair's_order": {"agree": 1, "disagree": 0}, "mean_difference": -1.78, "mean_absolute_difference_as_percent_of_the_mean_size": 40.5, "mean_absolute_difference_in_changes_between_members_as_percent_of_their_mean_size": 5.1}}}, {"quantity": "the energy to take up the last ligand from another reagent, in eV", "methods_and_checks": ["A model of a step in thermal atomic layer etching. Materials and reagents are varied systematically, so this pair needn't be a known or workable etch. Each value is the energy of its equation's right side less the left, so a large positive one is a very unfavourable step. What isn't in square brackets is a gas. Each gas is the one written molecule, though some would condense or form dimers, as those of Al and Ga do strongly. Plane-wave PAW DFT, with no zero-point terms. Learned potentials proposed the structures, r²SCAN+rVV10 converged them, and any other method is a single point on those. RPBE has no dispersion term, so can put a state that dispersion binds, as it does a large adsorbed molecule, far too high. This sort missed our check against the temperatures at which chlorosilanes and TiCl₄ begin to etch fluoride powders, which tests only an order. Over 17 cases, the energy of an atom's whole removal from one flat face in r²SCAN+rVV10 put 28 of 38 like pairs (74%) in the measured order, where the mark was 75% and chance gives 50%. Those cases rest on seven slabs, and no other ligand or sort of surface was tested. With two or more ligands on the atom, one search alone can miss a far lower form. "], "members": [{"member": "AlF₃", "note": "[surface] + Zn(C₂H₅)₂ → [Al with 1 C₂H₅] + ZnF(C₂H₅). By a learned potential, the surface with 1 C₂H₅ on its Al atom and 1 F fewer is metastable by about 0.6 eV.", "r²SCAN+rVV10": 1.3, "HSE06-D3(BJ)": 1.32, "rev-vdW-DF2": 1.26, "RPBE": 1.65, "ωB97M-V": 1.29}, {"member": "GaF₃", "note": "[surface] + Zn(C₂H₅)₂ → [Ga with 1 C₂H₅] + ZnF(C₂H₅). By a learned potential, the surface with 1 C₂H₅ on its Ga atom and 1 F fewer is metastable by about 0.9 eV.", "r²SCAN+rVV10": 0.09, "HSE06-D3(BJ)": 0.16, "rev-vdW-DF2": 0.01, "RPBE": 0.5, "ωB97M-V": 0.1}], "agreement": {"margin": 0.03, "all methods but RPBE": {"on_each_member's_sign": {"agree": 1, "disagree": 0, "too_close_to_tell": 1}, "on_each_pair's_order": {"agree": 1, "disagree": 0}}, "all methods": {"on_each_member's_sign": {"agree": 1, "disagree": 0, "too_close_to_tell": 1}, "on_each_pair's_order": {"agree": 1, "disagree": 0}}, "HSE06-D3(BJ) against r²SCAN+rVV10": {"on_each_member's_sign": {"agree": 2, "disagree": 0}, "on_each_pair's_order": {"agree": 1, "disagree": 0}, "mean_difference": 0.045, "mean_absolute_difference_as_percent_of_the_mean_size": 6.5, "mean_absolute_difference_in_changes_between_members_as_percent_of_their_mean_size": 4.1}, "rev-vdW-DF2 against r²SCAN+rVV10": {"on_each_member's_sign": {"agree": 1, "disagree": 0, "too_close_to_tell": 1}, "on_each_pair's_order": {"agree": 1, "disagree": 0}, "mean_difference": -0.06, "mean_absolute_difference_as_percent_of_the_mean_size": 8.6, "mean_absolute_difference_in_changes_between_members_as_percent_of_their_mean_size": 3.3}, "ωB97M-V against r²SCAN+rVV10": {"on_each_member's_sign": {"agree": 2, "disagree": 0}, "on_each_pair's_order": {"agree": 1, "disagree": 0}, "mean_difference": 0.0, "mean_absolute_difference_as_percent_of_the_mean_size": 1.4, "mean_absolute_difference_in_changes_between_members_as_percent_of_their_mean_size": 1.7}, "RPBE against r²SCAN+rVV10": {"on_each_member's_sign": {"agree": 2, "disagree": 0}, "on_each_pair's_order": {"agree": 1, "disagree": 0}, "mean_difference": 0.38, "mean_absolute_difference_as_percent_of_the_mean_size": 54.7, "mean_absolute_difference_in_changes_between_members_as_percent_of_their_mean_size": 5.0}}}, {"quantity": "the energy of the whole removal from this site by that reagent, in eV", "methods_and_checks": ["A model of a step in thermal atomic layer etching. Materials and reagents are varied systematically, so this pair needn't be a known or workable etch. Each value is the energy of its equation's right side less the left, so a large positive one is a very unfavourable step. What isn't in square brackets is a gas. Each gas is the one written molecule, though some would condense or form dimers, as those of Al and Ga do strongly. Plane-wave PAW DFT, with no zero-point terms. Learned potentials proposed the structures, r²SCAN+rVV10 converged them, and any other method is a single point on those. RPBE has no dispersion term, so can put a state that dispersion binds, as it does a large adsorbed molecule, far too high. This sort missed our check against the temperatures at which chlorosilanes and TiCl₄ begin to etch fluoride powders, which tests only an order. Over 17 cases, the energy of an atom's whole removal from one flat face in r²SCAN+rVV10 put 28 of 38 like pairs (74%) in the measured order, where the mark was 75% and chance gives 50%. Those cases rest on seven slabs, and no other ligand or sort of surface was tested. With two or more ligands on the atom, one search alone can miss a far lower form. "], "members": [{"member": "AlF₃", "note": "[surface] + Zn(C₂H₅)₂ → [vacancy] + AlF₂(C₂H₅) + ZnF(C₂H₅). In r²SCAN+rVV10 the vacancy can heal by 0.7 eV.", "r²SCAN+rVV10": 6.24, "HSE06-D3(BJ)": 5.75, "rev-vdW-DF2": 5.25, "RPBE": 3.7, "ωB97M-V": 6.0}, {"member": "GaF₃", "note": "[surface] + Zn(C₂H₅)₂ → [vacancy] + GaF₂(C₂H₅) + ZnF(C₂H₅). In r²SCAN+rVV10 the vacancy can heal by 1.1 eV.", "r²SCAN+rVV10": 4.03, "HSE06-D3(BJ)": 3.52, "rev-vdW-DF2": 2.96, "RPBE": 1.55, "ωB97M-V": 3.82}], "agreement": {"margin": 0.03, "all methods but RPBE": {"on_each_member's_sign": {"agree": 2, "disagree": 0}, "on_each_pair's_order": {"agree": 1, "disagree": 0}}, "all methods": {"on_each_member's_sign": {"agree": 2, "disagree": 0}, "on_each_pair's_order": {"agree": 1, "disagree": 0}}, "HSE06-D3(BJ) against r²SCAN+rVV10": {"on_each_member's_sign": {"agree": 2, "disagree": 0}, "on_each_pair's_order": {"agree": 1, "disagree": 0}, "mean_difference": -0.5, "mean_absolute_difference_as_percent_of_the_mean_size": 9.7, "mean_absolute_difference_in_changes_between_members_as_percent_of_their_mean_size": 0.9}, "rev-vdW-DF2 against r²SCAN+rVV10": {"on_each_member's_sign": {"agree": 2, "disagree": 0}, "on_each_pair's_order": {"agree": 1, "disagree": 0}, "mean_difference": -1.03, "mean_absolute_difference_as_percent_of_the_mean_size": 20.1, "mean_absolute_difference_in_changes_between_members_as_percent_of_their_mean_size": 3.6}, "ωB97M-V against r²SCAN+rVV10": {"on_each_member's_sign": {"agree": 2, "disagree": 0}, "on_each_pair's_order": {"agree": 1, "disagree": 0}, "mean_difference": -0.225, "mean_absolute_difference_as_percent_of_the_mean_size": 4.4, "mean_absolute_difference_in_changes_between_members_as_percent_of_their_mean_size": 1.4}, "RPBE against r²SCAN+rVV10": {"on_each_member's_sign": {"agree": 2, "disagree": 0}, "on_each_pair's_order": {"agree": 1, "disagree": 0}, "mean_difference": -2.51, "mean_absolute_difference_as_percent_of_the_mean_size": 48.9, "mean_absolute_difference_in_changes_between_members_as_percent_of_their_mean_size": 2.7}}}]}